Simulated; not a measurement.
{"formula": "Mn4FeC2", "space_group": "C2", "property": "Bader charges", "method": {"name": "r²SCAN, with Bader's analysis of the density", "program": "our DFT code", "known_error": "In our tests on over 100 crystals, our DFT code's and VASP's mean charges of an element differed by 0.01 e in the median, and by about 0.3 e at most, in perchlorates, where our DFT code's match a calculation with all the electrons."}, "notes": ["Sites are numbered by element in the order of the structure's list, and are given only where an element's atoms differ by 0.05 e or more.", "A Bader charge is not an oxidation state: in a salt it's usually smaller, and in an alloy it also counts how the atoms share the space.", "Our own script averages the atoms' charges, and gives any maximum of the density on a bond between two like atoms of a non-metal or metalloid to those atoms.", "Electrons between the atoms, as in an electride, count as an atom's unless the density has a maximum there.", "The remaining notes are on the crystal's structure and ground state.", "r²SCAN puts the magnetic metals Cr, Fe and Co too low in energy beside many of their compounds, so one that has been made can seem unstable, most of all where that element is among its competing phases.", "r²SCAN can give a metal moments that are too large, or that the real one lacks, and can choose the wrong order.", "r²SCAN's large moments on Mn made several metals' volumes over 5% too large in our tests."], "caution": "The crystal's structure or ground state is in some doubt; see the notes after the results.", "values": {"mean_charges_e": {"Mn": 0.66, "Fe": 0.4, "C": -1.52}, "charges_of_unlike_sites_e": {"Mn1": 0.78, "Mn2": 0.7, "Mn3": 0.66, "Mn4": 0.64, "Mn5": 0.6}, "mean_basin_volumes_Å3": {"Mn": 10.3, "Fe": 10.5, "C": 10.0}}, "structure": {"cell": {"a": 11.81, "b": 4.65, "c": 5.242, "beta": 97.12}, "sites": [["Mn", "2a", 0, 0, 0], ["Mn", "2b", 0, 0.1787, 0.5], ["Mn", "4c", 0.0996, 0.6738, 0.6676], ["Mn", "4c", 0.1026, 0.4977, 0.165], ["Mn", "4c", 0.2115, 0.1665, 0.5623], ["Fe", "4c", 0.2161, 0.9933, 0.0649], ["C", "4c", 0.1122, 0.2642, 0.8348], ["C", "4c", 0.1135, 0.8969, 0.3338]], "relaxed_in": "r²SCAN", "starting_structure": "a calculated one from the Materials Project"}, "ground_state": {"method": "r²SCAN", "program": "our DFT code", "energy_above_hull_meV_per_atom": 104, "magnetic_order": "ferrimagnetic"}, "notes_on_the_results": {"notes": ["The remaining notes are on the crystal's structure and ground state.", "A non-collinear magnetic order, of which none was calculated, is likely to be lower."]}, "run_times": {"this_property": ["Our DFT code, r²SCAN single point with Bader charges (14 atoms, 720 k-points, spin-polarised): 2.2 min on 16 vCPUs (AMD EPYC)."]}}